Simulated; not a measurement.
{"formula": "Ag2AuZn2", "space_group": "C2/m", "property": "relaxed structure and formation energy", "method": {"name": "r²SCAN", "program": "dft", "known_error": "On alloys and other crystals with few anions or none in our tests, it missed measured formation enthalpies by 0.05 eV per atom and volumes by 1.5% on average. Its competing phases and elements may have used any of our builds. Put on one zero, their energies agreed within 0.13 meV per atom in nine of ten, but about one magnetic run in fifty ended in another state."}, "notes": ["The values with spin–orbit coupling rest on a further run, with no atom moved. All the others leave it out.", "The hull is built from a list of measured and predicted phases of these elements, in the same method. Most of those were relaxed by a learned potential and then loosely by DFT, which in a few left the potential's cell as it was.", "In our tests the cohesive energies of 22 transition metals missed by 0.4 eV per atom on average, and a compound carries its elements' errors in proportion.", "The states at the Fermi level are averaged over about 0.1 eV.", "A label such as Ag1 counts that element's sites, in the structure's order.", "The formation energy is relative to fcc Ag, fcc Au and hcp Zn.", "Our list of phases has no other structure of this formula, so none was compared."], "caution": "Some of these results are doubtful; see the notes after them.", "values": {"formation_energy_eV_per_atom": -0.097, "energy_above_hull_meV_per_atom": 30, "cohesive_energy_eV_per_atom": 2.52, "band_gap_eV": 0.0, "states_at_fermi_level_per_eV_per_atom": 0.24, "unenhanced_sommerfeld_coefficient_mJ_per_K2_per_mol_of_atoms": 0.56, "density_g_per_cm3": 11.28, "volume_Å3_per_atom": 16.0, "magnetic_order": "none", "formation_energy_with_spin_orbit_eV_per_atom": -0.101, "band_gap_with_spin_orbit_eV": 0.0, "states_at_fermi_level_with_spin_orbit_per_eV_per_atom": 0.24, "dimensions_of_bonding": 3, "is_polar": false, "nearest_neighbours_Å": {"Au–Zn": 2.61, "Ag–Zn": 2.68}, "neighbours": {"Ag1": "7 Zn at 2.74 to 3.12 Å, 3 Ag (1 at 2.84, 1 at 2.90 and 1 at 3.01 Å) and 4 Au (1 at 2.89, 1 at 3.01 and 2 at 3.04 Å)", "Ag2": "4 Zn (2 at 2.68, 1 at 2.71 and 1 at 3.07 Å), 3 Au (2 at 2.87 and 1 at 2.91 Å) and 5 Ag (2 at 2.90, 1 at 3.01 and 2 at 3.04 Å)", "Au": "4 Zn (1 at 2.61, 2 at 2.64 and 1 at 2.68 Å) and 7 Ag at 2.87 to 3.04 Å", "Zn1": "3 Au (2 at 2.64 and 1 at 2.68 Å), 2 Zn at 2.65 and 2.69 Å and 6 Ag at 2.81 to 3.12 Å", "Zn2": "1 Au at 2.61 Å, 2 Zn at 2.65 and 2.69 Å and 5 Ag (2 at 2.68, 1 at 2.71 and 2 at 2.74 Å)"}, "lowest_mixture_of_other_formulas": [{"formula": "AgAuZn2", "space_group": "Fm-3m", "share_of_atoms": 0.8, "formation_energy_eV_per_atom": -0.158, "structure_is_from": "the Materials Project"}, {"formula": "Ag", "share_of_atoms": 0.2}], "energy_above_that_mixture_meV_per_atom": 30}, "structure": {"cell": {"a": 9.64, "b": 4.499, "c": 7.762, "beta": 108.14}, "sites": [["Ag", "4i", 0.049, 0, 0.3456], ["Ag", "4i", 0.1569, 0, 0.0358], ["Au", "4i", 0.2633, 0, 0.7231], ["Zn", "4i", 0.3557, 0, 0.4319], ["Zn", "4i", 0.4527, 0, 0.143]], "relaxed_in": "r²SCAN", "before_relaxation": {"source": "a calculated one from the Alexandria database", "space_group": "C2/m", "cell": {"a": 9.548, "b": 4.366, "c": 8.189, "beta": 103.12}, "sites": [["Ag", "4i", 0.0486, 0, 0.347], ["Ag", "4i", 0.1554, 0, 0.038], ["Au", "4i", 0.2605, 0, 0.7261], ["Zn", "4i", 0.3556, 0, 0.4383], ["Zn", "4i", 0.4541, 0, 0.1455]]}}, "notes_on_the_results": {"notes": ["DFT reaches this structure both by itself and after a learned potential has taken the relaxation's first steps. No distortion of lower symmetry was looked for, except any that an order of spins or orbitals brings, so the crystal may be unstable against one.", "In a separate calculation of its elastic constants at 0 K, a strain lowered the structure's energy, so it came out mechanically unstable. These values are for it undistorted.", "No lower state came from starting with parallel spins."]}, "run_times": {"relaxation_and_ground_state": ["The learned potential PET-MAD, first guess at the structure, which DFT may not use (10 atoms): 14 s on 4 vCPUs (AMD EPYC).", "r²SCAN single point, 3 runs (10 atoms): from 12 s (64 k-points, spin-polarised) to 13 s (240 k-points, light settings) on 4 vCPUs (AMD EPYC), summing to 37 s.", "r²SCAN single point, 3 runs (10 atoms): from 9 s (240 k-points, spin-polarised, light settings) to 13 s (576 k-points) on 16 vCPUs (AMD EPYC), summing to 31 s.", "r²SCAN relaxation, 5 runs (10 atoms): from 8 s (98 k-points, 4 steps) to 25 s (240 k-points, 10 steps) on 16 vCPUs (AMD EPYC), summing to 85 s.", "r²SCAN single point with band energies (10 atoms, 288 k-points, bands at 432 k-points): 20 s on 16 vCPUs (AMD EPYC).", "r²SCAN single point with density of states (10 atoms, 147 k-points, 1,176-point k-mesh for the density of states): 11 s on 16 vCPUs (AMD EPYC).", "r²SCAN+SOC single point with density of states (10 atoms, 147 k-points, 1,176-point k-mesh for the density of states): 50 s on 16 vCPUs (AMD EPYC).", "Together these used 56 vCPU-minutes."]}}